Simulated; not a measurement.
{"formula": "LaP3O9·3H2O", "space_group": "P-6", "property": "electric field gradients and quadrupole couplings", "method": {"name": "r²SCAN", "program": "dft", "known_error": "In our tests on 74 crystals, 83 quadrupole couplings of various elements lay typically 10% from the measured ones, and within 25% four times in five, though small ones can be far off."}, "notes": ["The gradients are for atoms at rest. Vzz is the tensor's principal value of largest size. A coupling is the size of eQVzz/h, for the isotope's tabulated quadrupole moment Q (Stone, IAEA, INDC(NDS)-0833, 2021). A site's number counts its element's sites in the structure's order.", "Our tests had no ²H. Where water or a CH₃, NH₃ or NH₄ group turns, a measured coupling is an average, and can be far smaller.", "The remaining notes are on the crystal's structure and ground state.", "The gap in r²SCAN is typically 20 to 30% too narrow, by our tests."], "caution": "Some of these results are doubtful; see the notes after them.", "structure": {"cell": {"a": 6.699, "c": 6.183}, "sites": [["La", "1a", 0, 0, 0], ["H", "6l", 0.0411, 0.497, 0.1233], ["P", "3k", 0.3877, 0.2807, 0.5], ["O", "3j", 0.0335, 0.4043, 0], ["O", "3k", 0.476, 0.0988, 0.5], ["O", "6l", 0.2687, 0.2636, 0.2921]], "relaxed_in": "r²SCAN", "starting_structure": "a measured one from the Crystallography Open Database"}, "values": {"sites": {"La": {"Vzz_1e21_V_per_m2": -4.34, "asymmetry": 0.0, "Vzz_axis": "along c", "isotope": "139La", "quadrupole_coupling_size_MHz": 21.6, "highest_NQR_line_MHz": 4.63}, "H": {"Vzz_1e21_V_per_m2": 4.01, "asymmetry": 0.13, "isotope": "2H", "quadrupole_coupling_size_MHz": 0.277, "highest_NQR_line_MHz": 0.217}, "P": {"Vzz_1e21_V_per_m2": -7.96, "asymmetry": 0.81}, "O1": {"Vzz_1e21_V_per_m2": -15.6, "asymmetry": 0.67, "isotope": "17O", "quadrupole_coupling_size_MHz": 9.69, "highest_NQR_line_MHz": 2.71}, "O2": {"Vzz_1e21_V_per_m2": 13.7, "asymmetry": 0.42, "isotope": "17O", "quadrupole_coupling_size_MHz": 8.5, "highest_NQR_line_MHz": 2.47}, "O3": {"Vzz_1e21_V_per_m2": 8.47, "asymmetry": 0.28, "isotope": "17O", "quadrupole_coupling_size_MHz": 5.24, "highest_NQR_line_MHz": 1.55}}}, "ground_state": {"method": "r²SCAN", "program": "dft", "energy_above_hull_meV_per_atom": 32, "magnetic_order": "none"}, "notes_on_the_results": {"notes": ["Where the asymmetry is near 1, Vzz's sign and axis say little."]}, "run_times": {"this_property": ["r²SCAN single point with electric field gradients (22 atoms, 6×6×6 k-mesh): 22 s on 4 vCPUs (AMD EPYC)."]}}